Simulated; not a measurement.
{"formula": "GaGeAsSe", "space_group": "P3m1", "property": "relaxed structure and formation energy", "method": {"name": "r²SCAN+rVV10", "program": "our DFT code", "known_error": "On layered crystals in our tests, it missed measured formation enthalpies by 0.08 eV per atom and volumes by 1.9% on average. Its competing phases and elements may have used any of our builds. Put on one zero, their energies agreed within 0.13 meV per atom in nine of ten, but about one magnetic run in fifty ended in another state."}, "notes": ["A learned potential took the relaxation's first steps, and DFT finished it. No distortion of lower symmetry was looked for, except any that an order of spins or orbitals brings, so the crystal may be unstable against one.", "The hull is built from a list of measured and predicted phases of these elements, in the same method. Most of those were relaxed by a learned potential and then loosely by DFT, which in a few left the potential's cell as it was.", "Our list of phases has no other structure of this formula, so none was compared."], "caution": "Some of these results are doubtful; see the notes after them.", "structure": {"cell": {"a": 3.777, "c": 7.911}, "sites": [["Ga", "1a", 0, 0, 0], ["Ge", "1a", 0, 0, 0.3064], ["As", "1b", "1/3", "2/3", 0.4479], ["Se", "1c", "2/3", "1/3", 0.857]], "relaxed_in": "r²SCAN+rVV10", "before_relaxation": {"source": "a calculated one from the Alexandria database", "space_group": "P3m1", "cell": {"a": 3.831, "c": 8.597}, "sites": [["Ga", "1a", 0, 0, 0], ["Ge", "1a", 0, 0, 0.2864], ["As", "1b", "1/3", "2/3", 0.4191], ["Se", "1c", "2/3", "1/3", 0.866]]}}, "values": {"formation_energy_eV_per_atom": -0.352, "energy_above_hull_meV_per_atom": 29, "cohesive_energy_eV_per_atom": 3.57, "band_gap_eV": 0.77, "gap_is_direct": false, "least_direct_gap_eV": 0.81, "density_g_per_cm3": 5.03, "volume_Å3_per_atom": 24.44, "magnetic_order": "none", "dimensions_of_bonding": 2, "is_polar": true, "nearest_neighbours_Å": {"Ga–Ge": 2.42, "Ge–As": 2.45, "Ga–Se": 2.46}, "neighbours": {"Ga": "1 Ge at 2.42 Å and 3 Se at 2.46 Å [GaGeSe₃ tetrahedron, angles 100 to 117°]", "Ge": "1 Ga at 2.42 Å and 3 As at 2.45 Å [GeAs₃, with angles of 101°]", "As": "3 Ge at 2.45 Å", "Se": "3 Ga at 2.46 Å"}, "shortest_distances_of_other_pairs_Å": {"Ga–Ga": 3.78, "Ge–Ge": 3.78}, "lowest_mixture_of_other_formulas": [{"formula": "Ga2Se3", "space_group": "Cc", "share_of_atoms": 0.417, "formation_energy_eV_per_atom": -0.694, "structure_is_from": "the Materials Project"}, {"formula": "GeAs", "space_group": "C2/m", "share_of_atoms": 0.333, "formation_energy_eV_per_atom": -0.056, "structure_is_from": "the Materials Project"}, {"formula": "GaAs", "space_group": "F-43m", "share_of_atoms": 0.167, "formation_energy_eV_per_atom": -0.441, "structure_is_from": "the Materials Project"}, {"formula": "Ge", "share_of_atoms": 0.083}], "energy_above_that_mixture_meV_per_atom": 29}, "repeats": [{"of": "relaxation and ground state", "report": ["VASP relaxed GaGeAsSe again in r²SCAN+rVV10, from our DFT code's structure but with its own starting spins, with VASP's own PAW files and energies of the elements. Our DFT code's values are in brackets.", "It has space group P3m1, with a = 3.779 Å (3.777 Å), c = 7.905 Å (7.911 Å), and no atom shifted by more than 0.005 Å within the cell.", "Formation energy: −0.349 eV per atom (−0.352).", "Volume: 24.45 Å³ per atom (24.44).", "Gap: 0.75 eV (0.77)."], "run_times": {"this_calculation": ["The learned potential PET-OMat, finite-difference Hessian to precondition DFT's relaxation, 2 runs (4 atoms): 8 to 12 s each on 4 vCPUs (AMD EPYC)."]}}], "notes_on_the_results": {"notes": ["Through its 3 Se, Ga shares corners with 6 Ga (Ga–Se–Ga 100°). Through its 3 As, Ge shares corners with 6 Ge (Ge–As–Ge 101°).", "The strongest bonds, judged by their lengths, form layers, and the shortest contact between those is As–Se at 3.90 Å.", "The formation energy is relative to α-Ga, diamond Ge, grey As and trigonal Se.", "No moments survive from a start with parallel spins.", "The band gap is indirect, from A to M. The least direct gap lies at A.", "At its size, the gap in r²SCAN+rVV10 is typically 20 to 40% too narrow, by our tests, and can be under half the real one."]}, "run_times": {"relaxation_and_ground_state": ["The learned potential PET-MAD, first guess at the structure, which DFT may not use (4 atoms): 11 s on 4 vCPUs (Intel Xeon).", "Our DFT code, r²SCAN+rVV10 single point (4 atoms, 108 k-points, spin-polarised): 10 s on 4 vCPUs (AMD EPYC).", "Our DFT code, r²SCAN+rVV10 relaxation, 2 runs (4 atoms): 12 s (108 k-points, 8 steps) and 19 s (450 k-points, 7 steps) on 4 vCPUs (AMD EPYC).", "Our DFT code, r²SCAN+rVV10 single point with band energies, 3 runs (4 atoms, 243 k-points): from 10 s (bands at 42 k-points) to 13 s (bands at 153 k-points) on 4 vCPUs (AMD EPYC), summing to 33 s.", "Together these used 5.7 vCPU-minutes."]}}